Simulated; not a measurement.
{"formula": "MnI2", "space_group": "P-3m1", "property": "relaxed structure and ground state", "method": {"name": "HSEsol", "program": "dft", "in_general": "The crystal is relaxed with density functional theory in a plane-wave PAW code, using HSEsol, a hybrid of PBEsol with a quarter of exact exchange at short range, with spin. DFT starts from a learned potential's guess (PET-MAD or PET-OMat) where that lies near the starting structure, and from the starting structure too where the guess goes far. A few collinear magnetic orders are tried wherever a moment survives, and the relaxation keeps the starting symmetry unless such an order lowers it. All this is at 0 K, for perfectly ordered crystals, without zero-point energy, spin–orbit coupling, a Hubbard U or long-range dispersion forces. Here r²SCAN relaxes each crystal first and searches its magnetic orders. HSEsol then relaxes it again on a coarser k-mesh, and its energy is corrected to the usual mesh by the change that r²SCAN shows between the two. In HSE06, where we tested it, that leaves an error of about 2 meV per atom in an insulator, and up to 20 in a metal. Where both functionals give a crystal no moments and a gap of over 0.15 eV, and r²SCAN shows that the coarser mesh displaces its structure, that is corrected in the same way.", "caveats": ["Spin–orbit coupling, which is left out, may narrow this gap. In our tests on 207 iodides, pooled over methods from PBE and r²SCAN to hybrids and G₀W₀, it took 0.2 eV off the gap in the median, and up to 0.5.", "HSEsol keeps HSE06's screening length, which HSE06's authors chose partly by its agreement with 13 solids' measured band gaps, and this crystal may have been among them."]}, "structure": {"cell": {"a": 4.105, "c": 7.02}, "sites": [["Mn", "1a", 0, 0, 0], ["I", "2d", "1/3", "2/3", 0.2344]], "relaxed_in": "HSEsol", "starting_structure": "a calculated one from the Materials Project", "before_relaxation": {"space_group": "P-3m1", "cell": {"a": 4.169, "c": 7.146}, "sites": [["Mn", "1a", 0, 0, 0], ["I", "2d", "1/3", "2/3", 0.2309]]}}, "values": {"volume_Å3_per_atom": 34.14, "density_g_per_cm3": 5.01, "formation_energy_eV_per_atom": -0.935, "band_gap_eV": 3.55, "least_direct_gap_eV": 3.64, "magnetic_order": "antiferromagnetic", "net_spin_moment_μB_per_formula_unit": 0.0, "largest_atomic_spin_moment_μB": 4.59}, "measured": ["Measured at an unlisted temperature: a = 4.160 Å and c = 6.820 Å (Wyckoff, Crystal Structures, volume 1, 1963; COD 9009110). The relaxed volume is 0.2% larger. Only the cell is compared, since that entry's coordinates are uncertain."], "notes_on_the_results": {"notes": ["Relaxed MnI₂: space group P-3m1, 3 atoms in the primitive cell, 34.14 Å³ per atom, 5.01 g/cm³", "Neighbours: Mn has 6 I at 2.88 Å [MnI₆ octahedron]. I has 3 Mn at 2.88 Å.", "The strongest bonds, judged by their lengths, form layers, and the shortest contact between those is I–I at 4.42 Å.", "Formation energy: −0.935 eV per atom, from antiferromagnetic δ-Mn (space group Im-3m, not its usual form) and solid I₂ (space group Cmce).", "Magnetism: antiferromagnetic, with no net moment. Spins are opposed in 2/3 of the Mn–Mn pairs at 4.10 Å. The moments within atomic spheres, whose radii are about 0.4 of each atom's shortest bond and so grow with it, are Mn ±4.59 μB. r²SCAN searched the magnetic orders from six collinear starts, and its best with opposed spins was then relaxed in HSEsol, as were parallel spins. In HSEsol it lies 1.8 meV per Mn below them. In r²SCAN itself, the best order with opposed spins lies 2.4 meV per Mn below parallel spins.", "r²SCAN had relaxed the crystal to 35.53 Å³ per atom.", "Band gap (HSEsol): 3.55 eV, indirect. The least direct gap is 3.64 eV. That is in the zone of the magnetic cell, which is 4 times as large as the crystal's primitive cell and folds its bands. Spin–orbit coupling, which is left out, may narrow this gap. In our tests on 207 iodides, pooled over methods from PBE and r²SCAN to hybrids and G₀W₀, it took 0.2 eV off the gap in the median, and up to 0.5. On this structure r²SCAN's gap is 2.47 eV, and its least direct gap is 2.53 eV."]}, "run_times": {"this_calculation": ["r²SCAN single point, 13 runs (spin-polarised): from 3 s (3 atoms, 75 k-points, light settings) to 18 s (12 atoms, 48 k-points) on 4 vCPUs, summing to 90 s.", "r²SCAN single point (12 atoms, 90 k-points, spin-polarised): 5 s on 16 vCPUs (AMD EPYC).", "r²SCAN relaxation, 3 runs (3 atoms, spin-polarised): from 10 s (144 k-points, 7 steps) to 14 s (450 k-points, 3 steps) on 4 vCPUs, summing to 34 s.", "r²SCAN relaxation, 2 runs (spin-polarised): 8 s (6 atoms, 288 k-points, 6 steps) and 23 s (12 atoms, 144 k-points, 4 steps) on 16 vCPUs (Intel Xeon).", "HSEsol single point, 2 runs (12 atoms, 48 k-points, spin-polarised): 5.9 to 6.7 min each on 32 vCPUs.", "HSEsol single point, 2 runs (3 atoms, 192 k-points, spin-polarised): 59 to 92 s each on 16 vCPUs.", "PBEsol+U single point, 2 runs (spin-polarised): 3 s (3 atoms, 36 k-points) and 4 s (12 atoms, 6 k-points) on 4 vCPUs (AMD EPYC).", "HSEsol relaxation (12 atoms, 48 k-points, spin-polarised, 7 steps): 43 min on 32 vCPUs (Intel Xeon).", "HSEsol relaxation (3 atoms, 192 k-points, spin-polarised, 7 steps): 5.2 min on 16 vCPUs (AMD EPYC).", "r²SCAN single point with band energies, 4 runs (12 atoms, 90 k-points, spin-polarised): from 9 s (bands at 11 k-points) to 17 s (bands at 33 k-points) on 16 vCPUs (AMD EPYC), summing to 53 s.", "HSEsol single point with band energies (12 atoms, 3×3×3 k-mesh, bands at 4 k-points, spin-polarised): 8.1 min on 16 vCPUs (AMD EPYC).", "Together these used 34 vCPU-hours."]}}